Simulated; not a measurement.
{"formula": "Li3Y2MnS6", "space_group": "P-1", "property": "effective masses", "method": {"name": "r²SCAN without spin–orbit coupling or phonons, as the bare bands' conductivity masses, averaged over each edge's carriers at 300 K", "program": "The DFT code and BoltzTraP2 26.3.1", "known_error": "We have no test on magnets, whose masses depend strongly on the functional."}, "notes": ["A carrier's mass is the harmonic mean over directions.", "The distance to the next band is the least at one k-point, among the states within 0.1 eV of the edge.", "A density-of-states mass is that of one band with both spins which would hold as many carriers.", "The moments are held in their order, which a real crystal may have lost at 300 K. Another order, even of nearly the same energy, can halve or double a heavy mass.", "Coordinates of k are in the reciprocal axes of the conventional cell.", "The remaining notes are on the crystal's structure and ground state.", "r²SCAN can choose the wrong magnetic order, or give one to a crystal that really has none."], "caution": "Some of these results are doubtful; see the notes after them.", "structure": {"cell": {"a": 6.5, "b": 6.555, "c": 6.568, "alpha": 60.6, "beta": 80.46, "gamma": 70.89}, "sites": [["Li", "1a", 0, 0, 0], ["Li", "2i", 0.0138, 0.3216, 0.3141], ["Y", "2i", 0.4983, 0.8349, 0.338], ["Mn", "1e", 0.5, 0.5, 0], ["S", "2i", 0.2378, 0.9216, 0.6684], ["S", "2i", 0.2646, 0.5795, 0.2965], ["S", "2i", 0.2677, 0.2771, 0.9941]], "relaxed_in": "r²SCAN", "starting_structure": "a calculated one from the Alexandria database"}, "values": {"electron_mass_mₑ": 1.4, "electron_masses_by_direction_mₑ": {"at 7° from [10−1]": 0.88, "at 13° from [111]": 1.1, "at 16° from [1−11]": 7.4}, "electron_density_of_states_mass_mₑ": 1.6, "effective_density_of_conduction_states_at_300_K_per_cm3": 5.3e+19, "conduction_bottom_at": "near k = (0.35, 0.14, 0.36)", "distance_to_the_next_conduction_band_of_its_spin_eV": 1.96, "distance_to_the_conduction_bottom_of_the_other_spin_eV": 1.21, "hole_mass_mₑ": 1.4, "hole_masses_by_direction_mₑ": {"at 11° from [1−11]": 0.6, "at 19° from b": 3.5, "at 11° from [10−1]": 5.0}, "hole_density_of_states_mass_mₑ": 1.9, "effective_density_of_valence_states_at_300_K_per_cm3": 6.8e+19, "valence_top_at": "near k = (0.25, 0.23, 0.5)", "distance_to_the_next_valence_band_of_its_spin_eV": 0.68, "distance_to_the_valence_top_of_the_other_spin_eV": 0.54}, "ground_state": {"method": "r²SCAN", "program": "dft", "energy_above_hull_meV_per_atom": 41, "magnetic_order": "ferromagnetic"}, "notes_on_the_results": {"notes": ["The gap of these bands, 0.35 eV, is well under HSE06's, 0.96, but HSE06 can overstate the gaps of such compounds, so either may be the nearer.", "The real crystal may be a metal, without these band edges.", "The remaining notes are on the crystal's structure and ground state.", "The crystal's relaxation began in space group C2/m with 12 atoms in the primitive cell, and didn't keep that symmetry.", "Without a U, the gap in r²SCAN of a compound with moments on an open d shell can be several times too narrow."]}, "run_times": {"this_property": ["r²SCAN single point with band energies, 6 runs (12 atoms, 210 k-points, spin-polarised): from 13 s (bands at 2 k-points) to 35 s (bands at 276 k-points) on 16 vCPUs (Intel Xeon), summing to 2.6 min.", "BoltzTraP2, band interpolation and Boltzmann transport (12 atoms, 2 bands, 648 irreducible k-points): 8 s on 4 vCPUs (AMD EPYC).", "Together these used 43 vCPU-minutes."]}}